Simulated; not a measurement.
{"formula": "Ba2Ga6O11", "space_group": "Pnnm", "property": "point defect", "of": {"defect": "N on O's site", "site": ["O", "8h", 0.1442, 0.951, 0.1633]}, "method": {"name": "r²SCAN supercell at one k-point, searched from several starting structures in PBEsol, corrected for its size, and set against HSE06's band edges", "program": "VASP 6.6.1, with our DFT code for the band edges and the permittivity, and pydefect 0.10.1 for the correction", "known_error": "Twenty-four acceptors' levels were 0.26 eV from measured ones on average, and mostly too deep; formation energies were 0.5 eV off for Schottky and Frenkel pairs, nearly all in halides, and a like calculation of neutral oxygen vacancies was 0.8 eV off."}, "notes": ["Each charge's spin was chosen at a k-point that splits degenerate levels, and in PBEsol unless another came close there, so a higher one may be the true one. Only the nearest neighbours are listed, so longer bonds may be left out.", "The remaining notes are on the crystal's structure and ground state.", "The gap in r²SCAN is typically 20 to 30% too narrow, by our tests."], "caution": "Some of these results are doubtful; see the notes after them.", "structure": {"cell": {"a": 5.096, "b": 22.998, "c": 8.805}, "sites": [["Ba", "4g", 0.0335, 0.155, 0], ["Ba", "4g", 0.3936, 0.6402, 0], ["Ga", "2a", 0, 0, 0], ["Ga", "2c", 0, 0.5, 0], ["Ga", "4e", 0, 0, 0.3328], ["Ga", "8h", 0.0103, 0.4272, 0.3207], ["Ga", "8h", 0.1137, 0.2868, 0.2058], ["O", "4g", 0.0605, 0.2989, 0], ["O", "4g", 0.3275, 0.0546, 0], ["O", "4g", 0.3279, 0.456, 0], ["O", "8h", 0.0063, 0.6529, 0.3208], ["O", "8h", 0.0278, 0.7835, 0.2632], ["O", "8h", 0.1442, 0.951, 0.1633], ["O", "8h", 0.1777, 0.548, 0.1576]], "relaxed_in": "r²SCAN", "starting_structure": "a calculated one from the Materials Project"}, "values": {"stable_charges": null, "transition_levels": null, "formation_energy_with_fermi_level_at_valence_band_top_eV": null, "formation_energy_with_fermi_level_in_mid_gap_eV": null}, "ground_state": {"method": "r²SCAN", "program": "our DFT code", "energy_above_hull_meV_per_atom": 0, "magnetic_order": "none"}, "notes_on_the_results": {"notes": ["Charges from +1 to −1 were calculated, in a supercell of 152 atoms whose images lie 10.2 Å apart. There, at one mean-value k-point, away from Γ, VASP relaxed twelve defect structures with PBEsol, and then, with r²SCAN, the best at each charge that the defect held. A relaxation stops, often at its first step in the second functional, once it is predicted to gain under 4 meV more in the first or 8 meV in the second, and that gain is counted. One that runs out of steps may have up to 50 meV left. The size correction (after Kumagai and Oba) uses a static permittivity of 11.5 to 13.1 by axis. Of three sites it is on the one that is lowest at a charge of −1, by 0.11 and 0.41 eV in PBEsol. Its other charges were started only there, and on another site its levels may differ. Of the seven sites that O has, only three were calculated.", "The band edges are HSE06's, by our DFT code, 4.5 eV apart. Aligned by the mean electrostatic potential, HSE06's valence-band top lies 0.76 eV below r²SCAN's, and its conduction-band bottom 0.34 eV above r²SCAN's, whose gap is 3.44 eV with the supercell's settings. Unless it is said below, a deep level stays put while those edges move, so its depth changes by that edge's shift.", "The defect's levels aren't settled, since at a charge of +1 a run didn't finish or didn't settle.", "The study goes on without counting those runs of the defect, so none of the numbers below is settled. As the Fermi level rises through the gap, the defect's charge goes from +1 to 0, then −1. (+1/0) lies 0.97 eV above the valence-band top and 3.57 eV below the conduction-band bottom. (0/−1) lies 2.25 eV above the valence-band top and 2.29 eV below the conduction-band bottom. A missing state could only deepen the acceptor level.", "At a charge of −1, it has 3 Ga at 1.84 to 1.95 Å, where O had 3 Ga at 1.85 to 2.01 Å. At a charge of 0, with one unpaired electron and 77% of the atoms' spin on one N, it has 3 Ga at 1.89 to 1.98 Å, where O had 3 Ga at 1.85 to 2.01 Å. At a charge of +1, with two unpaired electrons and 63% of the atoms' spin on one N, it has 3 Ga at 1.92 to 2.09 Å, where O had 3 Ga at 1.85 to 2.01 Å.", "Formation energy, not settled: 2.43 eV with the Fermi level in mid-gap (1.48 eV at the valence-band top and 0.16 eV at the conduction-band bottom), under the conditions of growth that favour the defect most, with chemical potentials, counted from the elements at 0 K, of −1.03 eV for N and −3.36 eV for O, in equilibrium with N₂ gas at 1000 K and 1 bar, solid BaGa₂O₄ (structure by analogy) and solid GaN from the Materials Project.", "At a charge of 0 the defect can capture an electron from the conduction-band bottom, which frees 2.29 eV. Its luminescence isn't settled, since its levels aren't, so these numbers are only for information. The atoms then move, by 4.7 amu^½ Å in mass-weighted distance, and give 1.19 eV to phonons, so the emission peaks at 1.09 eV. Of that relaxation, 0.22 eV is the correction for the cell's size, mostly for the ions' polarisation beyond it. The motion and its forces are only those within the cell. By the forces that set off that motion, the phonons' mean energy is 55 meV, and so the Huang–Rhys factor is 22. That makes the band 0.60 eV wide at half its height in the cold, and 0.68 eV at 300 K. The two states' parabolas cross 0.25 eV up, which is the classical barrier to capture without light. Any error in HSE06's gap passes into these energies.", "At a charge of +1 at least one starting structure didn't settle, or rearranged the whole cell, and is left out."]}, "run_times": {"this_property": ["Our DFT code, r²SCAN single point (76 atoms, 15 k-points): 15 s on 16 vCPUs (AMD EPYC).", "Our DFT code, HSE06 single point with band energies (76 atoms, 6 k-points, bands at 1 k-point): 6.0 min on 32 vCPUs (Intel Xeon).", "Our DFT code, r²SCAN single point with band energies (76 atoms, 24 k-points, bands at 4 k-points): 31 s on 16 vCPUs (AMD EPYC).", "Our DFT code, r²SCAN DFPT Γ-point phonons, permittivity and Born charges with their ground state (76 atoms, 15 k-points, further k-points of its own for the field's response): 10 min on 16 vCPUs (AMD EPYC).", "pydefect, finite-size charge corrections, 12 runs: 2 to 4 s each on 4 vCPUs, summing to 33 s.", "Its runs, timed or not, include those on the perfect crystal, and any on an element, but not those behind its hull of competing phases."]}}